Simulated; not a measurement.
{"formula": "AgCd2AlO4", "space_group": "I-42m", "property": "piezoelectric response", "method": {"name": "r²SCAN, from the Berry phases and stresses of strained cells, the Born charges and the vibrations at Γ, at 0 K", "program": "dft", "known_error": "In our tests of r²SCAN on three crystals like wurtzite, d₃₃ was 2 to 20% from the measured one, and a soft crystal's coefficients, or those whose electrons' and atoms' parts largely cancel, can be much further off."}, "notes": ["The coefficients are the independent ones of one domain, in Voigt's notation, with x along a and y in the plane of a and b. e is for a held strain, and d for a free crystal. Both change sign in the inverted crystal.", "The remaining notes are on the crystal's structure and ground state.", "r²SCAN puts Cu's and Ag's filled d levels too high, so such a compound's gap is typically 0.8 to 1.5 eV too narrow, and can close."], "values": {"largest_longitudinal_e_C_per_m2": 0.83, "largest_longitudinal_d_pC_per_N": 13.5, "largest_shear_d_pC_per_N": 25.8, "size_of_hydrostatic_d_pC_per_N": 0.0, "largest_longitudinal_g_mV_m_per_N": 106, "largest_thickness_coupling_k2_percent": 3.6, "largest_shear_thickness_coupling_k2_percent": 18.5, "largest_clamped_film_e31f_C_per_m2": 0.94, "largest_harvesting_figure_GPa": 7.5, "e_C_per_m2": {"e14": -0.75, "e36": -0.65}, "d_pC_per_N": {"d14": -25.8, "d36": -18.7}, "elastic_constants_GPa": {"C11": 147, "C12": 119, "C13": 105, "C33": 109, "C44": 29.2, "C66": 34.5}}, "structure": {"cell": {"a": 5.116, "c": 8.756}, "sites": [["Ag", "2a", 0, 0, 0], ["Cd", "4d", 0, 0.5, 0.25], ["Al", "2b", 0, 0, 0.5], ["O", "8i", 0.2011, 0.2011, 0.3854]], "relaxed_in": "r²SCAN", "starting_structure": "a calculated one from the Alexandria database"}, "ground_state": {"method": "r²SCAN", "program": "dft", "energy_above_hull_meV_per_atom": 93, "magnetic_order": "none"}, "notes_on_the_results": {"notes": ["The longitudinal e is largest in size along (x, y, z) = (0.58, 0.58, 0.58), at −0.83 C/m². Of that, +0.68 comes from the electrons with the atoms held, and −1.51 from the atoms' shifts.", "A plate's most nearly longitudinal thickness vibration has a coupling k² of up to 3.6%, with the plate's normal along (x, y, z) = (0.59, 0.59, 0.56). Along it, the static permittivity with the cell held is 12.6, and the stiffness against stretching is 160 GPa. A shear thickness vibration's k² is up to 18.5%, with the normal along the lattice's [110]. Its motion is along (x, y, z) = (0.00, 0.00, 1.00), with an e of 0.75 C/m² in size and a stiffness at zero field of 29.2 GPa. The static permittivity along that normal is 9.7.", "In a film that its substrate holds in the plane, the transverse coefficient e₃₁,f, which is the charge on its faces for a stretch in the plane, is up to 0.94 C/m² in size, with the film's normal along (x, y, z) = (0.58, 0.58, 0.58). With that normal, e₃₁,f is +0.94 C/m² for a stretch along (x, y, z) = (0.71, −0.71, 0.00), against +0.89 for one across that. Of the +0.94, −0.82 comes from the electrons with the atoms held, and +1.76 from the atoms' shifts. The harvesting figure e₃₁,f²/ε is up to 7.5 GPa, with the normal along (x, y, z) = (0.59, 0.59, 0.56), where the film's relative permittivity is 13.2.", "In size, the largest longitudinal d is 13.5 pC/N, along (x, y, z) = (0.58, 0.58, 0.58). The largest voltage coefficient g of a plate with electrodes on its faces, which is d over the free crystal's permittivity, both along its normal, is 106 mV m/N, along (x, y, z) = (0.61, 0.61, 0.51). The largest shear coefficient of any cut is 25.8 pC/N in size, with the field along a, and the shear in the plane normal to the field. The crystal isn't polar, so an equal pressure on all sides gives no polarisation."]}, "run_times": {"this_property": ["r²SCAN DFPT Γ-point phonons, permittivity and Born charges with their ground state (8 atoms, 300 k-points, 9×9×9 k-mesh for the density and further k-points of its own for the field's response): 67 s on 16 vCPUs (AMD EPYC).", "r²SCAN DFPT Γ-point phonons with their ground state (8 atoms, 12×12×12 k-mesh): 79 s on 16 vCPUs (AMD EPYC).", "r²SCAN single point with Berry-phase polarisation, 3 runs (8 atoms, 9×9×9 k-mesh): 22 to 34 s each on 4 vCPUs (AMD EPYC), summing to 89 s.", "r²SCAN single point with Berry-phase polarisation, 2 runs (8 atoms, 9×9×9 k-mesh): 12 to 13 s each on 16 vCPUs (AMD EPYC).", "Together these used 52 vCPU-minutes."]}}